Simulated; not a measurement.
{"formula": "Cr5As", "space_group": "C2/m", "property": "electric field gradients and quadrupole couplings", "method": {"name": "r²SCAN", "program": "dft", "known_error": "In our tests on 74 crystals, none a known magnet or with a U, 83 quadrupole couplings lay typically 10% from the measured ones, but small ones can be far off, and in four salts with nearly degenerate d orbitals Fe's Mössbauer splittings were mostly 1.6 to 3 times too large."}, "notes": ["The gradients are for atoms at rest. Vzz is the tensor's principal value of largest size. A coupling is the size of eQVzz/h, for the isotope's tabulated quadrupole moment Q (Stone, IAEA, INDC(NDS)-0833, 2021). A site's number counts its element's sites in the structure's order.", "The gradients are those of the magnetic state, whose order, uneven filling of the orbitals or slight distortion can give a site a gradient or an asymmetry that the structure's symmetry forbids. Where it makes a site's atoms differ, the largest is given. An NQR line leaves out the hyperfine field of that order, which would split it.", "The remaining notes are on the crystal's structure and ground state.", "r²SCAN puts the magnetic metals Cr, Fe and Co too low in energy beside many of their compounds, so one that has been made can seem unstable, most of all where that element is among its competing phases.", "r²SCAN can give a metal moments that are too large, or that the real one lacks, and can choose the wrong order.", "r²SCAN's large moments on Cr made several metals' volumes over 5% too large in our tests."], "caution": "Some of these results are doubtful; see the notes after them.", "structure": {"cell": {"a": 9.205, "b": 3.349, "c": 5.793, "beta": 108.48}, "sites": [["Cr", "2a", 0, 0, 0], ["Cr", "4i", 0.3317, 0, 0.666], ["Cr", "4i", 0.3323, 0, 0.1657], ["As", "2c", 0, 0, 0.5]], "relaxed_in": "r²SCAN", "starting_structure": "a calculated one from the Alexandria database"}, "values": {"sites": {"Cr1": {"Vzz_1e21_V_per_m2": 2.3, "asymmetry": 0.61, "isotope": "53Cr", "quadrupole_coupling_size_MHz": 8.34, "highest_NQR_line_MHz": 4.43}, "Cr2": {"Vzz_1e21_V_per_m2": -1.88, "asymmetry": 0.53, "isotope": "53Cr", "quadrupole_coupling_size_MHz": 6.83, "highest_NQR_line_MHz": 3.57}, "Cr3": {"Vzz_1e21_V_per_m2": -2.03, "asymmetry": 0.09, "isotope": "53Cr", "quadrupole_coupling_size_MHz": 7.37, "highest_NQR_line_MHz": 3.69}, "As": {"Vzz_1e21_V_per_m2": -8.72, "asymmetry": 0.41, "Vzz_axis": "along b", "isotope": "75As", "quadrupole_coupling_size_MHz": 65.6, "highest_NQR_line_MHz": 33.7}}}, "ground_state": {"method": "r²SCAN", "program": "dft", "energy_above_hull_meV_per_atom": 170, "magnetic_order": "antiferromagnetic"}, "notes_on_the_results": {"notes": ["By Löwdin's projections, As's p orbital along the axis of Vzz holds 1.31 electrons, and the two across it 1.28 each on average. These counts move charge from anions to cations, so they compare only between sites with like neighbours, and to about 0.03 electron. In our tests an imbalance of under 0.2 electron followed the gradient poorly.", "At Cr1, Cr2 and Cr3, a coarser mesh of k-points may change the gradient by up to a quarter, or by 0.04 × 10²¹ V/m² where it is small."]}, "run_times": {"this_property": ["r²SCAN single point with electric field gradients, 2 runs (12 atoms, spin-polarised): 57 s (480 k-points) and 81 s (1,144 k-points) on 16 vCPUs.", "r²SCAN single point (12 atoms, 480 k-points, spin-polarised): 96 s on 16 vCPUs (Intel Xeon).", "Together these used 62 vCPU-minutes."]}}